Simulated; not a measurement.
{"material": "amorphous Ni₇₀W₃₀", "family": "amorphous metals", "design": {"base": "Ni", "second": "W", "second_percent": 30, "third": null, "third_percent": 0, "fourth": null, "fourth_percent": 0}, "nominal_atomic_percent": {"Ni": 70.0, "W": 30.0}, "method": "One cell of this glass, which learned potentials quenched from the melt and DFT then relaxed. One cell's values scatter about the glass's. So fast a quench leaves more disorder than a real glass has, and the composition may really crystallise or unmix. VASP then calculated the cells in r²SCAN at one k-point, without spin. A cell counts as relaxed if no force is over 0.15 eV/Å. For the moduli, our DFT code relaxed the atoms of this cell further, to a tolerance of 0.01 eV/Å, in r²SCAN at one k-point, at VASP's volume and with spin treated as in VASP. No atom moved by more than 0.06 Å. Our DFT code then relaxed the atoms again under each of six strains, at ±1%. A cell gives no moduli if an atom then moves by over 0.15 Å. One k-point is coarse for a metal, so a finer mesh could move the moduli either way. The moduli are Voigt's averages, an upper bound. Neighbours are counted within the mean of their solid-angle shells, and their means are over the atoms. The mean bond length averages each kind of bond's median. The formation energy is from the elements' crystals and molecules, whose runs had their own cutoff and k-meshes, with no correction.", "check_against_measurements": {"summary": "Against measurements on amorphous metals, this method's mean error, and its root-mean-square error in a change, were: density 3% high and 9% (31 cases); Young's modulus 9% low and 17% (58 cases, and 2 with no value). Over amorphous materials of all sorts, they were 1% high and 2% for 50 bond lengths, and 1% high and 13% for 53 coordination numbers. No formation energy or thermal conductivity was compared. Magnetisations were compared almost only for alloys rich in Fe, Co and Ni. The spins start parallel, so a dilute alloy can keep a moment here and really be no ferromagnet, as Co₄₅Y₅₅ did, with 0.12 T. Moduli for which DFT relaxed the atoms under strain, as here, weren't compared with measurements. In those that were, a learned potential proposed how the atoms shift, which relaxes them less fully, and so gives stiffer values. So this record's method is probably further below measured moduli, on average, than that comparison shows.", "properties": {"density": {"bar": "missed, with an error in a change of 9%, against a bar of 5.5% and 80% for predicting no change", "least_change_taken_as_resolved": "10%"}, "Young's modulus": {"bar": "unchecked", "least_change_taken_as_resolved": "22%"}}}, "atoms_in_the_cell": {"Ni": 70, "W": 30}, "density_g_per_cm3": 13.162, "youngs_modulus_gpa": 173.33, "mean_coordination": 12.34, "mean_bond_length_angstrom": 2.571, "formation_energy_ev_per_atom": 0.123, "bulk_modulus_gpa": 254.132, "shear_modulus_gpa": 62.514, "failures": [], "structure_from_the_learned_potential": {"cubic_cell_side_angstrom": 10.648, "positions_angstrom": {"Ni": [[3.72, 1.254, 4.688], [1.785, 6.703, 2.035], [8.615, 8.95, 2.775], [7.719, 3.85, 6.775], [4.28, 9.159, 7.657], [3.755, 9.614, 3.669], [2.913, 10.046, 5.927], [2.307, 3.033, 4.018], [1.154, 1.82, 2.1], [6.088, 1.988, 9.288], [0.606, 1.319, 8.62], [6.734, 10.387, 10.327], [8.952, 9.799, 0.506], [9.698, 2.941, 9.568], [8.097, 6.528, 3.093], [8.219, 8.058, 5.002], [9.961, 3.191, 1.338], [5.428, 10.147, 5.579], [6.381, 10.27, 7.948], [1.794, 8.372, 4.32], [6.967, 2.236, 2.766], [7.181, 10.575, 1.916], [10.043, 1.096, 5.141], [5.965, 6.794, 4.372], [10.246, 9.848, 8.779], [2.546, 4.89, 10.033], [4.573, 0.197, 9.536], [0.768, 4.4, 6.125], [1.309, 5.916, 8.152], [9.493, 5.307, 4.873], [8.525, 7.406, 7.453], [5.946, 1.995, 5.076], [6.235, 8.88, 3.449], [3.745, 5.315, 3.888], [1.261, 5.484, 4.105], [7.526, 5.947, 5.956], [7.333, 1.49, 6.856], [2.477, 9.057, 1.677], [3.202, 8.946, 9.867], [3.61, 2.807, 0.548], [8.078, 8.878, 9.149], [2.527, 0.048, 8.268], [10.137, 9.521, 4.531], [8.261, 6.539, 9.682], [3.975, 7.002, 0.188], [0.864, 9.231, 10.511], [7.96, 1.899, 0.515], [10.341, 7.502, 8.965], [6.054, 5.473, 2.385], [6.174, 5.91, 10.644], [6.176, 3.616, 0.842], [0.24, 9.698, 2.166], [3.168, 2.323, 8.895], [2.411, 6.309, 6.016], [4.965, 5.638, 6.228], [10.303, 5.329, 2.281], [3.88, 6.699, 8.236], [4.122, 3.443, 5.456], [8.347, 4.087, 2.956], [3.312, 0.926, 2.276], [8.272, 5.213, 0.96], [1.306, 2.875, 10.551], [8.276, 2.62, 4.818], [5.424, 0.527, 3.255], [1.656, 7.064, 10.272], [5.578, 3.427, 7.372], [0.987, 3.616, 8.364], [4.044, 5.012, 1.334], [5.424, 1.331, 0.972], [6.402, 5.902, 8.183]], "W": [[4.209, 7.331, 2.602], [1.892, 8.251, 7.832], [9.871, 7.498, 0.859], [8.625, 9.806, 6.747], [7.042, 7.892, 1.186], [5.72, 8.178, 9.453], [4.61, 3.013, 2.896], [0.596, 10.232, 6.636], [3.109, 4.361, 7.391], [4.842, 9.563, 1.244], [1.896, 2.002, 6.443], [1.514, 0.352, 4.002], [6.405, 4.338, 4.515], [8.442, 0.869, 8.919], [10.533, 3.249, 3.956], [2.463, 0.539, 0.072], [4.52, 1.225, 7.118], [4.025, 7.893, 5.437], [7.639, 0.143, 4.499], [10.376, 7.363, 3.518], [9.522, 5.188, 7.748], [9.337, 0.958, 2.678], [10.581, 5.186, 10.347], [7.618, 4.05, 9.416], [6.323, 7.998, 6.69], [1.836, 4.226, 1.904], [10.468, 0.928, 0.233], [4.801, 4.337, 9.493], [0.032, 7.346, 6.177], [9.749, 2.533, 6.985]]}}, "structure_relaxed_by_dft": {"cubic_cell_side_angstrom": 10.668, "positions_angstrom": {"Ni": [[3.705, 1.283, 4.653], [1.567, 6.941, 1.991], [8.579, 8.958, 2.806], [7.658, 3.866, 6.755], [4.272, 9.184, 7.675], [3.805, 9.636, 3.724], [2.899, 10.09, 5.917], [2.299, 3.19, 4.081], [1.264, 1.956, 2.102], [6.137, 1.921, 9.28], [0.633, 1.319, 8.65], [6.761, 10.344, 10.37], [8.992, 9.816, 0.539], [9.76, 2.928, 9.625], [8.079, 6.523, 3.131], [8.153, 8.134, 5.024], [10.018, 3.211, 1.358], [5.528, 10.145, 5.624], [6.408, 10.26, 7.985], [1.795, 8.397, 4.219], [7.009, 2.236, 2.791], [7.224, 10.628, 1.919], [10.102, 1.136, 5.138], [5.933, 6.85, 4.367], [10.327, 9.846, 8.871], [2.584, 4.848, 9.944], [4.589, 0.186, 9.561], [0.787, 4.422, 6.093], [1.311, 5.92, 8.123], [9.519, 5.304, 4.869], [8.557, 7.405, 7.437], [5.99, 1.989, 5.09], [6.224, 8.924, 3.439], [3.803, 5.307, 3.896], [1.273, 5.575, 4.059], [7.536, 5.965, 5.91], [7.295, 1.503, 6.935], [2.479, 9.22, 1.743], [3.233, 8.955, 9.907], [3.587, 2.781, 0.575], [8.124, 8.818, 9.215], [2.524, 0.035, 8.271], [10.134, 9.555, 4.569], [8.288, 6.445, 9.603], [4.053, 7.046, 0.251], [0.855, 9.124, 10.622], [8.012, 1.927, 0.524], [10.37, 7.479, 8.983], [6.025, 5.589, 2.33], [6.213, 5.904, 10.572], [6.215, 3.656, 0.89], [0.203, 9.53, 2.235], [3.226, 2.319, 8.89], [2.381, 6.362, 6.005], [4.956, 5.624, 6.205], [10.293, 5.362, 2.282], [3.862, 6.705, 8.258], [4.187, 3.422, 5.47], [8.359, 4.097, 2.966], [3.358, 0.878, 2.244], [8.27, 5.188, 0.94], [1.32, 2.912, 10.555], [8.31, 2.641, 4.845], [5.463, 0.548, 3.27], [1.763, 7.015, 10.227], [5.533, 3.378, 7.432], [0.977, 3.616, 8.338], [4.067, 5.004, 1.306], [5.46, 1.345, 0.949], [6.367, 5.822, 8.156]], "W": [[4.066, 7.366, 2.645], [1.887, 8.271, 7.882], [9.691, 7.46, 0.83], [8.666, 9.863, 6.797], [6.992, 7.864, 1.202], [5.729, 8.196, 9.459], [4.585, 2.987, 2.914], [0.592, 10.269, 6.643], [3.081, 4.377, 7.34], [4.879, 9.583, 1.29], [1.864, 2.012, 6.422], [1.525, 0.351, 3.95], [6.384, 4.356, 4.451], [8.497, 0.835, 8.97], [10.553, 3.26, 3.942], [2.472, 0.532, 0.05], [4.493, 1.18, 7.085], [4.022, 7.934, 5.518], [7.715, 0.176, 4.53], [10.306, 7.384, 3.568], [9.53, 5.154, 7.735], [9.411, 0.918, 2.675], [10.621, 5.224, 10.358], [7.634, 3.969, 9.373], [6.315, 7.952, 6.777], [1.849, 4.373, 1.861], [10.54, 0.924, 0.29], [4.849, 4.257, 9.552], [0.025, 7.439, 6.204], [9.711, 2.482, 7.069]]}}, "run_times": ["tight r²SCAN relaxation in our DFT code, 6 runs (100 atoms): 30 to 57 s each on 16 vCPUs (AMD EPYC).", "r²SCAN relaxations in our DFT code at a strain of each sign, 27 runs (100 atoms): 48 to 221 s each on 16 vCPUs (AMD EPYC)."]}